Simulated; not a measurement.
{"series": "XPS shifts: oxygen vacancies in amorphous Ga–Zn oxide (Ga:Zn = 1:1)", "what_changes": "the site", "about": "These values are gathered from the members' own records, and the series may have further members that aren't given here. A pair of members is compared in the methods that have both. The methods disagree on it if two put it in opposite orders, each by more than any stated margin, and it's otherwise too close to tell if one is within that margin. Signs are counted likewise. A percentage is null where the mean size is within the margin. Agreement between methods doesn't show that they're right.", "quantities": [{"quantity": "the change from the perfect film in the mean initial-state shift of the O within 4 Å of the defect at charge 0, in eV", "methods_and_checks": ["Plane-wave PAW DFT in VASP 6.6.1, with the potentials In_d, Ga_d_GW, Zn, O and H, at 450 eV, in a periodic amorphous cell of about 72 metal atoms, made self-consistent at the one k-point (¼, ¼, ¼). Each run begins with a rough one in PBEsol, which in a charged cell gives a BRMIX warning, as it starts from neutral atoms. Every run is a single point at a structure that r²SCAN relaxed in our DFT code, in a cell that a learned potential had quenched. A defect's structure is a minimum from a search about one site. It needn't be the lowest there, nor its charge the stable one. The cell has one defect for about 100 O, and a uniform background cancels any charge. Its O are matched to the perfect film's by the least movement, which also names any vacant site, and a distance from the defect is from the nearest of that site and its H. r²SCAN and LAK are meta-GGAs, and HSE06 is a screened hybrid. A shift is a core electron's binding energy, as XPS sees it, less its element's mean in the perfect cell. An initial-state shift has no hole, and is that of the depth of r²SCAN's 1s level, for the metals too. A shift with the hole comes from the cost in total energy of taking an electron from one atom's O 1s, In 3d, Ga 2p or Zn 2p shell and out of the cell, while the valence electrons relax, without spin, and the atoms and the other core electrons are held. That cost less the 1s level's depth is set against its mean over eight O, or two atoms of that metal, drawn at random from the perfect cell, and the difference is added to the initial-state shift. A defect's cell is aligned with the perfect one on the levels of the half of the atoms that lie furthest from the defect. The atoms described are any hydroxyl's O, the nearest metal to any H on metal and, where electrons are trapped, the nearby metal or pair of metals whose spheres gain most s electrons in r²SCAN. Beside an H, those must also match the metals that hold the electrons in our DFT code. If that leaves no O or no metal, the most changed one is added, which is that within 4 Å whose 1s level the defect moves most, up or down. In, Ga and Zn count as bonded to O within 2.65, 2.35 and 2.5 Å, and to H within 2.45, 2.2 and 2.25, and H to O within 1.3. An initial-state shift can have the wrong sign beside a defect: in our first 450 or so defects, r²SCAN's hole added 0.4 to 1.0 eV at a hydroxyl, and took 0.3 to 1.0 eV from a metal with trapped electrons, 0.2 ± 0.1 from a hydride's metal and 0.1 ± 0.2 from an O beside a vacancy. Beside a charged defect that was alone, with no free carriers, the shifts would be roughly 0.2 eV higher for each positive charge and lower for each negative one, which can be 100% of them, and that isn't added. The few drawn atoms leave the zero of the shifts with a hole unsure by about 0.04 eV, or 8% of a shift of 0.5 eV. In five defects' cells, a cutoff of 600 eV or four k-points moved r²SCAN's shifts by at most 0.01 eV, or 2% of their mean size. Between gases, such shifts were within about 5% of those of PySCF with all electrons, though each metal had only two or three gases. No larger cell was tried, and no second code has repeated a film. Against hydroxyls' measured O 1s shifts in eight crystalline hydroxides and oxyhydroxides, r²SCAN's were 14% (0.16 eV) off on average, mostly too small, which passes our bar of 25%. LAK's and HSE06's were 12% off. In amorphous InGaZnO₄, ZnGa₂O₄ and ZnAl₂O₄, seven separations of O 1s from a metal's line, less the same in that metal's own oxide, were 92% (0.23 eV) off in r²SCAN, which misses that bar, though the sources themselves scatter by 0.1 to 0.3 eV. The shifts of metal–metal bonds in GaSe and InSe had the right sign and were 33% too small, but are too few for a test. No shift at a vacancy or a hydride was checked."], "members": [{"member": "cell 1, site 110", "r²SCAN": -0.09}, {"member": "cell 1, site 118", "r²SCAN": -0.05}, {"member": "cell 1, site 138", "r²SCAN": 0.04}, {"member": "cell 1, site 151", "r²SCAN": 0.02}, {"member": "cell 2, site 102"}, {"member": "cell 2, site 115", "r²SCAN": -0.15}, {"member": "cell 2, site 155"}, {"member": "cell 2, site 98", "r²SCAN": 0.01}, {"member": "cell 3, site 128", "r²SCAN": 0.01}, {"member": "cell 3, site 78", "r²SCAN": 0.03}, {"member": "cell 3, site 80", "r²SCAN": 0.0}, {"member": "cell 3, site 89", "r²SCAN": -0.08}, {"member": "cell 4, site 106", "r²SCAN": -0.09}, {"member": "cell 4, site 148", "r²SCAN": 0.03}, {"member": "cell 4, site 72", "r²SCAN": -0.08}, {"member": "cell 4, site 82", "r²SCAN": -0.08}, {"member": "cell 5, site 101", "note": "Its form leaves a lasting rearrangement of the film.", "r²SCAN": 0.11}, {"member": "cell 5, site 148", "note": "Its form leaves a lasting rearrangement of the film.", "r²SCAN": -0.01}, {"member": "cell 5, site 79", "r²SCAN": 0.05}, {"member": "cell 5, site 85", "r²SCAN": -0.08}, {"member": "cell 6, site 107", "r²SCAN": -0.08}, {"member": "cell 6, site 135", "r²SCAN": 0.1}, {"member": "cell 6, site 87", "r²SCAN": 0.0}, {"member": "cell 6, site 89", "r²SCAN": -0.13}, {"member": "cell 7, site 116", "r²SCAN": 0.03}, {"member": "cell 7, site 150", "r²SCAN": -0.05}, {"member": "cell 7, site 82", "r²SCAN": 0.0}, {"member": "cell 7, site 87", "r²SCAN": -0.05}, {"member": "cell 8, site 138", "r²SCAN": -0.08}, {"member": "cell 8, site 152", "r²SCAN": 0.11}, {"member": "cell 8, site 161", "note": "Its form leaves a lasting rearrangement of the film.", "r²SCAN": -0.14}, {"member": "cell 8, site 98"}]}, {"quantity": "the change from the perfect film in the number of the cell's O with an initial-state shift of over +0.8 eV at charge 0", "methods_and_checks": ["Plane-wave PAW DFT in VASP 6.6.1, with the potentials In_d, Ga_d_GW, Zn, O and H, at 450 eV, in a periodic amorphous cell of about 72 metal atoms, made self-consistent at the one k-point (¼, ¼, ¼). Each run begins with a rough one in PBEsol, which in a charged cell gives a BRMIX warning, as it starts from neutral atoms. Every run is a single point at a structure that r²SCAN relaxed in our DFT code, in a cell that a learned potential had quenched. A defect's structure is a minimum from a search about one site. It needn't be the lowest there, nor its charge the stable one. The cell has one defect for about 100 O, and a uniform background cancels any charge. Its O are matched to the perfect film's by the least movement, which also names any vacant site, and a distance from the defect is from the nearest of that site and its H. r²SCAN and LAK are meta-GGAs, and HSE06 is a screened hybrid. A shift is a core electron's binding energy, as XPS sees it, less its element's mean in the perfect cell. An initial-state shift has no hole, and is that of the depth of r²SCAN's 1s level, for the metals too. A shift with the hole comes from the cost in total energy of taking an electron from one atom's O 1s, In 3d, Ga 2p or Zn 2p shell and out of the cell, while the valence electrons relax, without spin, and the atoms and the other core electrons are held. That cost less the 1s level's depth is set against its mean over eight O, or two atoms of that metal, drawn at random from the perfect cell, and the difference is added to the initial-state shift. A defect's cell is aligned with the perfect one on the levels of the half of the atoms that lie furthest from the defect. The atoms described are any hydroxyl's O, the nearest metal to any H on metal and, where electrons are trapped, the nearby metal or pair of metals whose spheres gain most s electrons in r²SCAN. Beside an H, those must also match the metals that hold the electrons in our DFT code. If that leaves no O or no metal, the most changed one is added, which is that within 4 Å whose 1s level the defect moves most, up or down. In, Ga and Zn count as bonded to O within 2.65, 2.35 and 2.5 Å, and to H within 2.45, 2.2 and 2.25, and H to O within 1.3. An initial-state shift can have the wrong sign beside a defect: in our first 450 or so defects, r²SCAN's hole added 0.4 to 1.0 eV at a hydroxyl, and took 0.3 to 1.0 eV from a metal with trapped electrons, 0.2 ± 0.1 from a hydride's metal and 0.1 ± 0.2 from an O beside a vacancy. Beside a charged defect that was alone, with no free carriers, the shifts would be roughly 0.2 eV higher for each positive charge and lower for each negative one, which can be 100% of them, and that isn't added. The few drawn atoms leave the zero of the shifts with a hole unsure by about 0.04 eV, or 8% of a shift of 0.5 eV. In five defects' cells, a cutoff of 600 eV or four k-points moved r²SCAN's shifts by at most 0.01 eV, or 2% of their mean size. Between gases, such shifts were within about 5% of those of PySCF with all electrons, though each metal had only two or three gases. No larger cell was tried, and no second code has repeated a film. Against hydroxyls' measured O 1s shifts in eight crystalline hydroxides and oxyhydroxides, r²SCAN's were 14% (0.16 eV) off on average, mostly too small, which passes our bar of 25%. LAK's and HSE06's were 12% off. In amorphous InGaZnO₄, ZnGa₂O₄ and ZnAl₂O₄, seven separations of O 1s from a metal's line, less the same in that metal's own oxide, were 92% (0.23 eV) off in r²SCAN, which misses that bar, though the sources themselves scatter by 0.1 to 0.3 eV. The shifts of metal–metal bonds in GaSe and InSe had the right sign and were 33% too small, but are too few for a test. No shift at a vacancy or a hydride was checked."], "members": [{"member": "cell 1, site 110", "r²SCAN": 0.0}, {"member": "cell 1, site 118", "r²SCAN": 1.0}, {"member": "cell 1, site 138", "r²SCAN": 0.0}, {"member": "cell 1, site 151", "r²SCAN": 1.0}, {"member": "cell 2, site 102", "r²SCAN": -1.0}, {"member": "cell 2, site 115", "r²SCAN": -1.0}, {"member": "cell 2, site 155", "r²SCAN": 1.0}, {"member": "cell 2, site 98", "r²SCAN": 1.0}, {"member": "cell 3, site 128", "r²SCAN": -1.0}, {"member": "cell 3, site 78", "r²SCAN": 0.0}, {"member": "cell 3, site 80", "r²SCAN": 1.0}, {"member": "cell 3, site 89", "r²SCAN": -1.0}, {"member": "cell 4, site 106", "r²SCAN": -2.0}, {"member": "cell 4, site 148", "r²SCAN": -1.0}, {"member": "cell 4, site 72", "r²SCAN": 0.0}, {"member": "cell 4, site 82", "r²SCAN": 1.0}, {"member": "cell 5, site 101", "note": "Its form leaves a lasting rearrangement of the film.", "r²SCAN": 2.0}, {"member": "cell 5, site 148", "note": "Its form leaves a lasting rearrangement of the film.", "r²SCAN": 1.0}, {"member": "cell 5, site 79", "r²SCAN": 0.0}, {"member": "cell 5, site 85", "r²SCAN": -1.0}, {"member": "cell 6, site 107", "r²SCAN": 1.0}, {"member": "cell 6, site 135", "r²SCAN": 0.0}, {"member": "cell 6, site 87", "r²SCAN": 1.0}, {"member": "cell 6, site 89", "r²SCAN": -1.0}, {"member": "cell 7, site 116", "r²SCAN": 0.0}, {"member": "cell 7, site 150", "r²SCAN": 1.0}, {"member": "cell 7, site 82", "r²SCAN": 0.0}, {"member": "cell 7, site 87", "r²SCAN": 0.0}, {"member": "cell 8, site 138", "r²SCAN": 0.0}, {"member": "cell 8, site 152", "r²SCAN": 0.0}, {"member": "cell 8, site 161", "note": "Its form leaves a lasting rearrangement of the film.", "r²SCAN": 0.0}, {"member": "cell 8, site 98", "r²SCAN": 0.0}]}, {"quantity": "the change from the perfect film in the mean initial-state shift of the O within 4 Å of the defect at charge +2, in eV", "methods_and_checks": ["Plane-wave PAW DFT in VASP 6.6.1, with the potentials In_d, Ga_d_GW, Zn, O and H, at 450 eV, in a periodic amorphous cell of about 72 metal atoms, made self-consistent at the one k-point (¼, ¼, ¼). Each run begins with a rough one in PBEsol, which in a charged cell gives a BRMIX warning, as it starts from neutral atoms. Every run is a single point at a structure that r²SCAN relaxed in our DFT code, in a cell that a learned potential had quenched. A defect's structure is a minimum from a search about one site. It needn't be the lowest there, nor its charge the stable one. The cell has one defect for about 100 O, and a uniform background cancels any charge. Its O are matched to the perfect film's by the least movement, which also names any vacant site, and a distance from the defect is from the nearest of that site and its H. r²SCAN and LAK are meta-GGAs, and HSE06 is a screened hybrid. A shift is a core electron's binding energy, as XPS sees it, less its element's mean in the perfect cell. An initial-state shift has no hole, and is that of the depth of r²SCAN's 1s level, for the metals too. A shift with the hole comes from the cost in total energy of taking an electron from one atom's O 1s, In 3d, Ga 2p or Zn 2p shell and out of the cell, while the valence electrons relax, without spin, and the atoms and the other core electrons are held. That cost less the 1s level's depth is set against its mean over eight O, or two atoms of that metal, drawn at random from the perfect cell, and the difference is added to the initial-state shift. A defect's cell is aligned with the perfect one on the levels of the half of the atoms that lie furthest from the defect. The atoms described are any hydroxyl's O, the nearest metal to any H on metal and, where electrons are trapped, the nearby metal or pair of metals whose spheres gain most s electrons in r²SCAN. Beside an H, those must also match the metals that hold the electrons in our DFT code. If that leaves no O or no metal, the most changed one is added, which is that within 4 Å whose 1s level the defect moves most, up or down. In, Ga and Zn count as bonded to O within 2.65, 2.35 and 2.5 Å, and to H within 2.45, 2.2 and 2.25, and H to O within 1.3. An initial-state shift can have the wrong sign beside a defect: in our first 450 or so defects, r²SCAN's hole added 0.4 to 1.0 eV at a hydroxyl, and took 0.3 to 1.0 eV from a metal with trapped electrons, 0.2 ± 0.1 from a hydride's metal and 0.1 ± 0.2 from an O beside a vacancy. Beside a charged defect that was alone, with no free carriers, the shifts would be roughly 0.2 eV higher for each positive charge and lower for each negative one, which can be 100% of them, and that isn't added. The few drawn atoms leave the zero of the shifts with a hole unsure by about 0.04 eV, or 8% of a shift of 0.5 eV. In five defects' cells, a cutoff of 600 eV or four k-points moved r²SCAN's shifts by at most 0.01 eV, or 2% of their mean size. Between gases, such shifts were within about 5% of those of PySCF with all electrons, though each metal had only two or three gases. No larger cell was tried, and no second code has repeated a film. Against hydroxyls' measured O 1s shifts in eight crystalline hydroxides and oxyhydroxides, r²SCAN's were 14% (0.16 eV) off on average, mostly too small, which passes our bar of 25%. LAK's and HSE06's were 12% off. In amorphous InGaZnO₄, ZnGa₂O₄ and ZnAl₂O₄, seven separations of O 1s from a metal's line, less the same in that metal's own oxide, were 92% (0.23 eV) off in r²SCAN, which misses that bar, though the sources themselves scatter by 0.1 to 0.3 eV. The shifts of metal–metal bonds in GaSe and InSe had the right sign and were 33% too small, but are too few for a test. No shift at a vacancy or a hydride was checked."], "members": [{"member": "cell 1, site 110", "note": "Its form leaves a lasting rearrangement of the film.", "r²SCAN": 0.57}, {"member": "cell 1, site 118", "r²SCAN": 0.09}, {"member": "cell 1, site 138"}, {"member": "cell 1, site 151", "note": "Its form leaves a lasting rearrangement of the film.", "r²SCAN": 0.22}, {"member": "cell 2, site 102", "note": "Its form leaves a lasting rearrangement of the film.", "r²SCAN": 0.15}, {"member": "cell 2, site 115"}, {"member": "cell 2, site 155", "r²SCAN": 0.13}, {"member": "cell 2, site 98", "note": "Its form leaves a lasting rearrangement of the film."}, {"member": "cell 3, site 128", "r²SCAN": 0.27}, {"member": "cell 3, site 78", "r²SCAN": 0.11}, {"member": "cell 3, site 80", "r²SCAN": 0.21}, {"member": "cell 3, site 89", "r²SCAN": 0.36}, {"member": "cell 4, site 106", "note": "Its form leaves a lasting rearrangement of the film. Its form lies over another that a wider search found at its site.", "r²SCAN": 0.2}, {"member": "cell 4, site 106, from a later search", "note": "Its form leaves a lasting rearrangement of the film."}, {"member": "cell 4, site 148", "note": "Its form leaves a lasting rearrangement of the film.", "r²SCAN": 0.09}, {"member": "cell 4, site 72", "note": "Its form leaves a lasting rearrangement of the film.", "r²SCAN": 0.05}, {"member": "cell 4, site 82", "note": "Its form leaves a lasting rearrangement of the film."}, {"member": "cell 5, site 101", "note": "Its form leaves a lasting rearrangement of the film."}, {"member": "cell 5, site 148", "note": "Its form leaves a lasting rearrangement of the film.", "r²SCAN": -0.02}, {"member": "cell 5, site 79", "note": "Its form leaves a lasting rearrangement of the film. Its form lies over another that a wider search found at its site.", "r²SCAN": 0.08}, {"member": "cell 5, site 79, from a later search", "note": "Its form leaves a lasting rearrangement of the film.", "r²SCAN": 0.15}, {"member": "cell 5, site 85", "note": "Its form leaves a lasting rearrangement of the film.", "r²SCAN": 0.17}, {"member": "cell 6, site 107", "note": "Its form lies over another that a wider search found at its site.", "r²SCAN": 0.35}, {"member": "cell 6, site 135", "r²SCAN": 0.45}, {"member": "cell 6, site 87", "r²SCAN": 0.22}, {"member": "cell 6, site 89", "note": "Its form leaves a lasting rearrangement of the film. Its form lies over another that a wider search found at its site.", "r²SCAN": 0.04}, {"member": "cell 6, site 89, from a later search", "r²SCAN": 0.34}, {"member": "cell 7, site 116", "r²SCAN": 0.1}, {"member": "cell 7, site 150"}, {"member": "cell 7, site 82", "note": "Its form lies over another that a wider search found at its site.", "r²SCAN": 0.34}, {"member": "cell 7, site 87", "note": "Its form leaves a lasting rearrangement of the film. Its form lies over another that a wider search found at its site.", "r²SCAN": -0.05}, {"member": "cell 7, site 87, from a later search", "note": "Its form leaves a lasting rearrangement of the film. Its form lies over another that a wider search found at its site."}, {"member": "cell 8, site 138", "r²SCAN": 0.08}, {"member": "cell 8, site 152", "r²SCAN": 0.34}, {"member": "cell 8, site 161", "note": "Its form leaves a lasting rearrangement of the film."}, {"member": "cell 8, site 98", "note": "Its form leaves a lasting rearrangement of the film. Its form lies over another that a wider search found at its site.", "r²SCAN": -0.06}]}, {"quantity": "the change from the perfect film in the number of the cell's O with an initial-state shift of over +0.8 eV at charge +2", "methods_and_checks": ["Plane-wave PAW DFT in VASP 6.6.1, with the potentials In_d, Ga_d_GW, Zn, O and H, at 450 eV, in a periodic amorphous cell of about 72 metal atoms, made self-consistent at the one k-point (¼, ¼, ¼). Each run begins with a rough one in PBEsol, which in a charged cell gives a BRMIX warning, as it starts from neutral atoms. Every run is a single point at a structure that r²SCAN relaxed in our DFT code, in a cell that a learned potential had quenched. A defect's structure is a minimum from a search about one site. It needn't be the lowest there, nor its charge the stable one. The cell has one defect for about 100 O, and a uniform background cancels any charge. Its O are matched to the perfect film's by the least movement, which also names any vacant site, and a distance from the defect is from the nearest of that site and its H. r²SCAN and LAK are meta-GGAs, and HSE06 is a screened hybrid. A shift is a core electron's binding energy, as XPS sees it, less its element's mean in the perfect cell. An initial-state shift has no hole, and is that of the depth of r²SCAN's 1s level, for the metals too. A shift with the hole comes from the cost in total energy of taking an electron from one atom's O 1s, In 3d, Ga 2p or Zn 2p shell and out of the cell, while the valence electrons relax, without spin, and the atoms and the other core electrons are held. That cost less the 1s level's depth is set against its mean over eight O, or two atoms of that metal, drawn at random from the perfect cell, and the difference is added to the initial-state shift. A defect's cell is aligned with the perfect one on the levels of the half of the atoms that lie furthest from the defect. The atoms described are any hydroxyl's O, the nearest metal to any H on metal and, where electrons are trapped, the nearby metal or pair of metals whose spheres gain most s electrons in r²SCAN. Beside an H, those must also match the metals that hold the electrons in our DFT code. If that leaves no O or no metal, the most changed one is added, which is that within 4 Å whose 1s level the defect moves most, up or down. In, Ga and Zn count as bonded to O within 2.65, 2.35 and 2.5 Å, and to H within 2.45, 2.2 and 2.25, and H to O within 1.3. An initial-state shift can have the wrong sign beside a defect: in our first 450 or so defects, r²SCAN's hole added 0.4 to 1.0 eV at a hydroxyl, and took 0.3 to 1.0 eV from a metal with trapped electrons, 0.2 ± 0.1 from a hydride's metal and 0.1 ± 0.2 from an O beside a vacancy. Beside a charged defect that was alone, with no free carriers, the shifts would be roughly 0.2 eV higher for each positive charge and lower for each negative one, which can be 100% of them, and that isn't added. The few drawn atoms leave the zero of the shifts with a hole unsure by about 0.04 eV, or 8% of a shift of 0.5 eV. In five defects' cells, a cutoff of 600 eV or four k-points moved r²SCAN's shifts by at most 0.01 eV, or 2% of their mean size. Between gases, such shifts were within about 5% of those of PySCF with all electrons, though each metal had only two or three gases. No larger cell was tried, and no second code has repeated a film. Against hydroxyls' measured O 1s shifts in eight crystalline hydroxides and oxyhydroxides, r²SCAN's were 14% (0.16 eV) off on average, mostly too small, which passes our bar of 25%. LAK's and HSE06's were 12% off. In amorphous InGaZnO₄, ZnGa₂O₄ and ZnAl₂O₄, seven separations of O 1s from a metal's line, less the same in that metal's own oxide, were 92% (0.23 eV) off in r²SCAN, which misses that bar, though the sources themselves scatter by 0.1 to 0.3 eV. The shifts of metal–metal bonds in GaSe and InSe had the right sign and were 33% too small, but are too few for a test. No shift at a vacancy or a hydride was checked."], "members": [{"member": "cell 1, site 110", "note": "Its form leaves a lasting rearrangement of the film.", "r²SCAN": 3.0}, {"member": "cell 1, site 118", "r²SCAN": 0.0}, {"member": "cell 1, site 138", "r²SCAN": 2.0}, {"member": "cell 1, site 151", "note": "Its form leaves a lasting rearrangement of the film.", "r²SCAN": 2.0}, {"member": "cell 2, site 102", "note": "Its form leaves a lasting rearrangement of the film.", "r²SCAN": 1.0}, {"member": "cell 2, site 115", "r²SCAN": 4.0}, {"member": "cell 2, site 155", "r²SCAN": 1.0}, {"member": "cell 2, site 98", "note": "Its form leaves a lasting rearrangement of the film.", "r²SCAN": 2.0}, {"member": "cell 3, site 128", "r²SCAN": 1.0}, {"member": "cell 3, site 78", "r²SCAN": 4.0}, {"member": "cell 3, site 80", "r²SCAN": 7.0}, {"member": "cell 3, site 89", "r²SCAN": 2.0}, {"member": "cell 4, site 106", "note": "Its form leaves a lasting rearrangement of the film. Its form lies over another that a wider search found at its site.", "r²SCAN": 0.0}, {"member": "cell 4, site 106, from a later search", "note": "Its form leaves a lasting rearrangement of the film.", "r²SCAN": -1.0}, {"member": "cell 4, site 148", "note": "Its form leaves a lasting rearrangement of the film.", "r²SCAN": -1.0}, {"member": "cell 4, site 72", "note": "Its form leaves a lasting rearrangement of the film.", "r²SCAN": 2.0}, {"member": "cell 4, site 82", "note": "Its form leaves a lasting rearrangement of the film.", "r²SCAN": 2.0}, {"member": "cell 5, site 101", "note": "Its form leaves a lasting rearrangement of the film.", "r²SCAN": 3.0}, {"member": "cell 5, site 148", "note": "Its form leaves a lasting rearrangement of the film.", "r²SCAN": 2.0}, {"member": "cell 5, site 79", "note": "Its form leaves a lasting rearrangement of the film. Its form lies over another that a wider search found at its site.", "r²SCAN": 3.0}, {"member": "cell 5, site 79, from a later search", "note": "Its form leaves a lasting rearrangement of the film.", "r²SCAN": 1.0}, {"member": "cell 5, site 85", "note": "Its form leaves a lasting rearrangement of the film.", "r²SCAN": 3.0}, {"member": "cell 6, site 107", "note": "Its form lies over another that a wider search found at its site.", "r²SCAN": 7.0}, {"member": "cell 6, site 135", "r²SCAN": 5.0}, {"member": "cell 6, site 87", "r²SCAN": 4.0}, {"member": "cell 6, site 89", "note": "Its form leaves a lasting rearrangement of the film. Its form lies over another that a wider search found at its site.", "r²SCAN": 0.0}, {"member": "cell 6, site 89, from a later search", "r²SCAN": 2.0}, {"member": "cell 7, site 116", "r²SCAN": 1.0}, {"member": "cell 7, site 150", "r²SCAN": 3.0}, {"member": "cell 7, site 82", "note": "Its form lies over another that a wider search found at its site.", "r²SCAN": 2.0}, {"member": "cell 7, site 87", "note": "Its form leaves a lasting rearrangement of the film. Its form lies over another that a wider search found at its site.", "r²SCAN": 0.0}, {"member": "cell 7, site 87, from a later search", "note": "Its form leaves a lasting rearrangement of the film. Its form lies over another that a wider search found at its site.", "r²SCAN": 4.0}, {"member": "cell 8, site 138", "r²SCAN": 1.0}, {"member": "cell 8, site 152", "r²SCAN": 3.0}, {"member": "cell 8, site 161", "note": "Its form leaves a lasting rearrangement of the film.", "r²SCAN": 3.0}, {"member": "cell 8, site 98", "note": "Its form leaves a lasting rearrangement of the film. Its form lies over another that a wider search found at its site.", "r²SCAN": 2.0}]}, {"quantity": "the Ga 2p shift of a metal with a share of the trapped electrons at charge 0, with the hole, in eV", "methods_and_checks": ["Plane-wave PAW DFT in VASP 6.6.1, with the potentials In_d, Ga_d_GW, Zn, O and H, at 450 eV, in a periodic amorphous cell of about 72 metal atoms, made self-consistent at the one k-point (¼, ¼, ¼). Each run begins with a rough one in PBEsol, which in a charged cell gives a BRMIX warning, as it starts from neutral atoms. Every run is a single point at a structure that r²SCAN relaxed in our DFT code, in a cell that a learned potential had quenched. A defect's structure is a minimum from a search about one site. It needn't be the lowest there, nor its charge the stable one. The cell has one defect for about 100 O, and a uniform background cancels any charge. Its O are matched to the perfect film's by the least movement, which also names any vacant site, and a distance from the defect is from the nearest of that site and its H. r²SCAN and LAK are meta-GGAs, and HSE06 is a screened hybrid. A shift is a core electron's binding energy, as XPS sees it, less its element's mean in the perfect cell. An initial-state shift has no hole, and is that of the depth of r²SCAN's 1s level, for the metals too. A shift with the hole comes from the cost in total energy of taking an electron from one atom's O 1s, In 3d, Ga 2p or Zn 2p shell and out of the cell, while the valence electrons relax, without spin, and the atoms and the other core electrons are held. That cost less the 1s level's depth is set against its mean over eight O, or two atoms of that metal, drawn at random from the perfect cell, and the difference is added to the initial-state shift. A defect's cell is aligned with the perfect one on the levels of the half of the atoms that lie furthest from the defect. The atoms described are any hydroxyl's O, the nearest metal to any H on metal and, where electrons are trapped, the nearby metal or pair of metals whose spheres gain most s electrons in r²SCAN. Beside an H, those must also match the metals that hold the electrons in our DFT code. If that leaves no O or no metal, the most changed one is added, which is that within 4 Å whose 1s level the defect moves most, up or down. In, Ga and Zn count as bonded to O within 2.65, 2.35 and 2.5 Å, and to H within 2.45, 2.2 and 2.25, and H to O within 1.3. An initial-state shift can have the wrong sign beside a defect: in our first 450 or so defects, r²SCAN's hole added 0.4 to 1.0 eV at a hydroxyl, and took 0.3 to 1.0 eV from a metal with trapped electrons, 0.2 ± 0.1 from a hydride's metal and 0.1 ± 0.2 from an O beside a vacancy. Beside a charged defect that was alone, with no free carriers, the shifts would be roughly 0.2 eV higher for each positive charge and lower for each negative one, which can be 100% of them, and that isn't added. The few drawn atoms leave the zero of the shifts with a hole unsure by about 0.04 eV, or 8% of a shift of 0.5 eV. In five defects' cells, a cutoff of 600 eV or four k-points moved r²SCAN's shifts by at most 0.01 eV, or 2% of their mean size. Between gases, such shifts were within about 5% of those of PySCF with all electrons, though each metal had only two or three gases. No larger cell was tried, and no second code has repeated a film. Against hydroxyls' measured O 1s shifts in eight crystalline hydroxides and oxyhydroxides, r²SCAN's were 14% (0.16 eV) off on average, mostly too small, which passes our bar of 25%. LAK's and HSE06's were 12% off. In amorphous InGaZnO₄, ZnGa₂O₄ and ZnAl₂O₄, seven separations of O 1s from a metal's line, less the same in that metal's own oxide, were 92% (0.23 eV) off in r²SCAN, which misses that bar, though the sources themselves scatter by 0.1 to 0.3 eV. The shifts of metal–metal bonds in GaSe and InSe had the right sign and were 33% too small, but are too few for a test. No shift at a vacancy or a hydride was checked."], "members": [{"r²SCAN": -0.54, "LAK": -0.56, "HSE06": -0.55}, {"member": "cell 1, site 118, Ga 19 (3 O)", "LAK": -0.5, "HSE06": -0.56}, {"member": "cell 1, site 138, Ga 23 (3 O)", "r²SCAN": -0.46, "LAK": -0.47, "HSE06": -0.48}, {"member": "cell 1, site 151, Ga 15 (3 O)", "r²SCAN": -0.44, "LAK": -0.48, "HSE06": -0.46}, {"member": "cell 1, site 151, Ga 29 (3 O)", "r²SCAN": -0.1, "LAK": -0.13, "HSE06": -0.1}, {"member": "cell 2, site 102, Ga 19 (3 O)", "r²SCAN": -0.58, "LAK": -0.64, "HSE06": -0.65}, {"member": "cell 2, site 102, Ga 23 (3 O)", "r²SCAN": -0.27, "LAK": -0.31, "HSE06": -0.31}, {"r²SCAN": -0.37, "LAK": -0.42, "HSE06": -0.41}, {"member": "cell 2, site 155, Ga 28 (3 O)", "r²SCAN": -0.31, "LAK": -0.31, "HSE06": -0.36}, {"member": "cell 2, site 98, Ga 6 (3 O)", "r²SCAN": -0.66, "LAK": -0.67, "HSE06": -0.7}, {"member": "cell 3, site 78, Ga 19 (3 O)", "LAK": -0.31, "HSE06": -0.31}, {"member": "cell 3, site 80, Ga 24 (3 O)", "r²SCAN": -0.34, "LAK": -0.4, "HSE06": -0.36}, {"member": "cell 3, site 80, Ga 8 (3 O)", "r²SCAN": -0.04, "LAK": -0.06, "HSE06": -0.05}, {"member": "cell 3, site 89, Ga 14 (3 O)", "r²SCAN": -0.18, "LAK": -0.18}, {"member": "cell 4, site 106, Ga 24 (3 O)", "r²SCAN": -0.41, "LAK": -0.44, "HSE06": -0.44}, {"member": "cell 4, site 148, Ga 10 (3 O)", "r²SCAN": -0.02, "LAK": -0.02, "HSE06": -0.05}, {"member": "cell 4, site 148, Ga 21 (3 O)", "r²SCAN": -0.21}, {"member": "cell 4, site 72, Ga 13 (3 O)", "LAK": -0.17, "HSE06": -0.22}, {"member": "cell 4, site 72, Ga 19 (3 O)", "r²SCAN": -0.33, "LAK": -0.37, "HSE06": -0.35}, {"member": "cell 4, site 82, Ga 20 (3 O)", "r²SCAN": -0.74, "LAK": -0.77, "HSE06": -0.84}, {"member": "cell 5, site 101, Ga 26 (3 O)", "note": "Its form leaves a lasting rearrangement of the film.", "r²SCAN": -0.42, "LAK": -0.41, "HSE06": -0.47}, {"member": "cell 5, site 148, Ga 31 (3 O)", "note": "Its form leaves a lasting rearrangement of the film.", "r²SCAN": 0.13, "LAK": 0.17, "HSE06": 0.14}, {"member": "cell 5, site 148, Ga 4 (3 O)", "note": "Its form leaves a lasting rearrangement of the film.", "r²SCAN": 0.1, "LAK": 0.13}, {"member": "cell 5, site 79, Ga 15 (3 O)", "r²SCAN": -0.21, "HSE06": -0.22}, {"member": "cell 5, site 79, Ga 32 (3 O)", "LAK": -0.22, "HSE06": -0.26}, {"member": "cell 5, site 85, Ga 28 (2 O)", "r²SCAN": 0.14, "LAK": 0.18, "HSE06": 0.16}, {"member": "cell 5, site 85, Ga 9 (3 O)", "r²SCAN": -0.33, "LAK": -0.33, "HSE06": -0.36}, {"member": "cell 6, site 107, Ga 17 (3 O)", "r²SCAN": -0.98, "LAK": -1.0, "HSE06": -1.07}, {"member": "cell 6, site 87, Ga 5 (3 O)", "r²SCAN": -0.15, "LAK": -0.13, "HSE06": -0.16}, {"member": "cell 6, site 89, Ga 13 (3 O)", "r²SCAN": -0.39, "LAK": -0.36, "HSE06": -0.43}, {"member": "cell 7, site 116, Ga 8 (3 O)", "r²SCAN": 0.04, "LAK": 0.07, "HSE06": 0.03}, {"member": "cell 7, site 116, Ga 9 (3 O)", "r²SCAN": 0.01, "LAK": 0.01, "HSE06": 0.0}, {"member": "cell 7, site 82, Ga 2 (3 O)", "LAK": -0.27, "HSE06": -0.31}, {"member": "cell 7, site 87, Ga 22 (3 O)", "r²SCAN": -0.01, "LAK": 0.0, "HSE06": -0.02}, {"member": "cell 8, site 138, Ga 24 (3 O)", "LAK": -0.26, "HSE06": -0.34}, {"member": "cell 8, site 152, Ga 28 (3 O)", "r²SCAN": -0.7, "LAK": -0.71, "HSE06": -0.77}, {"note": "Its form leaves a lasting rearrangement of the film.", "r²SCAN": -0.58, "LAK": -0.6, "HSE06": -0.63}, {"note": "Its form leaves a lasting rearrangement of the film.", "LAK": -0.47, "HSE06": -0.54}]}, {"quantity": "the O 1s shift of the most changed O within 4 Å at charge 0, with the hole, in eV", "methods_and_checks": ["Plane-wave PAW DFT in VASP 6.6.1, with the potentials In_d, Ga_d_GW, Zn, O and H, at 450 eV, in a periodic amorphous cell of about 72 metal atoms, made self-consistent at the one k-point (¼, ¼, ¼). Each run begins with a rough one in PBEsol, which in a charged cell gives a BRMIX warning, as it starts from neutral atoms. Every run is a single point at a structure that r²SCAN relaxed in our DFT code, in a cell that a learned potential had quenched. A defect's structure is a minimum from a search about one site. It needn't be the lowest there, nor its charge the stable one. The cell has one defect for about 100 O, and a uniform background cancels any charge. Its O are matched to the perfect film's by the least movement, which also names any vacant site, and a distance from the defect is from the nearest of that site and its H. r²SCAN and LAK are meta-GGAs, and HSE06 is a screened hybrid. A shift is a core electron's binding energy, as XPS sees it, less its element's mean in the perfect cell. An initial-state shift has no hole, and is that of the depth of r²SCAN's 1s level, for the metals too. A shift with the hole comes from the cost in total energy of taking an electron from one atom's O 1s, In 3d, Ga 2p or Zn 2p shell and out of the cell, while the valence electrons relax, without spin, and the atoms and the other core electrons are held. That cost less the 1s level's depth is set against its mean over eight O, or two atoms of that metal, drawn at random from the perfect cell, and the difference is added to the initial-state shift. A defect's cell is aligned with the perfect one on the levels of the half of the atoms that lie furthest from the defect. The atoms described are any hydroxyl's O, the nearest metal to any H on metal and, where electrons are trapped, the nearby metal or pair of metals whose spheres gain most s electrons in r²SCAN. Beside an H, those must also match the metals that hold the electrons in our DFT code. If that leaves no O or no metal, the most changed one is added, which is that within 4 Å whose 1s level the defect moves most, up or down. In, Ga and Zn count as bonded to O within 2.65, 2.35 and 2.5 Å, and to H within 2.45, 2.2 and 2.25, and H to O within 1.3. An initial-state shift can have the wrong sign beside a defect: in our first 450 or so defects, r²SCAN's hole added 0.4 to 1.0 eV at a hydroxyl, and took 0.3 to 1.0 eV from a metal with trapped electrons, 0.2 ± 0.1 from a hydride's metal and 0.1 ± 0.2 from an O beside a vacancy. Beside a charged defect that was alone, with no free carriers, the shifts would be roughly 0.2 eV higher for each positive charge and lower for each negative one, which can be 100% of them, and that isn't added. The few drawn atoms leave the zero of the shifts with a hole unsure by about 0.04 eV, or 8% of a shift of 0.5 eV. In five defects' cells, a cutoff of 600 eV or four k-points moved r²SCAN's shifts by at most 0.01 eV, or 2% of their mean size. Between gases, such shifts were within about 5% of those of PySCF with all electrons, though each metal had only two or three gases. No larger cell was tried, and no second code has repeated a film. Against hydroxyls' measured O 1s shifts in eight crystalline hydroxides and oxyhydroxides, r²SCAN's were 14% (0.16 eV) off on average, mostly too small, which passes our bar of 25%. LAK's and HSE06's were 12% off. In amorphous InGaZnO₄, ZnGa₂O₄ and ZnAl₂O₄, seven separations of O 1s from a metal's line, less the same in that metal's own oxide, were 92% (0.23 eV) off in r²SCAN, which misses that bar, though the sources themselves scatter by 0.1 to 0.3 eV. The shifts of metal–metal bonds in GaSe and InSe had the right sign and were 33% too small, but are too few for a test. No shift at a vacancy or a hydride was checked."], "members": [{"member": "cell 1, site 118, O 146 (Ga3)", "r²SCAN": -0.1, "LAK": -0.1}, {"r²SCAN": 0.71, "LAK": 0.72, "HSE06": 0.76}, {"member": "cell 1, site 151, O 106 (Zn3)", "r²SCAN": -0.95, "LAK": -0.99, "HSE06": -1.04}, {"member": "cell 2, site 102, O 139 (Ga3)", "r²SCAN": 0.13, "LAK": 0.15, "HSE06": 0.14}, {"LAK": 0.22}, {"member": "cell 2, site 155, O 139 (Ga2Zn)", "r²SCAN": -0.09, "LAK": -0.07, "HSE06": -0.09}, {"LAK": -1.14, "HSE06": -1.17}, {"r²SCAN": -0.56, "LAK": -0.57, "HSE06": -0.58}, {"member": "cell 3, site 78, O 94 (GaZn2)", "LAK": -0.86, "HSE06": -0.89}, {"member": "cell 3, site 80, O 157 (GaZn3)", "r²SCAN": -0.46, "LAK": -0.47, "HSE06": -0.47}, {"member": "cell 3, site 89, O 154 (Ga3)", "r²SCAN": 0.35, "LAK": 0.37}, {"member": "cell 4, site 106, O 103 (Ga2Zn2)", "r²SCAN": 0.13, "LAK": 0.13, "HSE06": 0.14}, {"member": "cell 4, site 148, O 91 (Ga2Zn)"}, {"member": "cell 4, site 72, O 130 (Ga2Zn)", "r²SCAN": 0.0, "LAK": 0.05, "HSE06": 0.02}, {"member": "cell 4, site 82, O 148 (Ga2Zn)", "r²SCAN": 0.48}, {"member": "cell 5, site 101, O 93 (GaZn3)", "note": "Its form leaves a lasting rearrangement of the film.", "r²SCAN": 0.34, "LAK": 0.33, "HSE06": 0.37}, {"member": "cell 5, site 148, O 133 (GaZn3)", "note": "Its form leaves a lasting rearrangement of the film.", "r²SCAN": -0.22}, {"member": "cell 5, site 79, O 93 (Ga2Zn2)", "r²SCAN": 0.43, "LAK": 0.43, "HSE06": 0.45}, {"member": "cell 5, site 85, O 138 (Ga2Zn)", "r²SCAN": 0.27}, {"member": "cell 6, site 107, O 84 (Ga2Zn)", "r²SCAN": -0.46, "LAK": -0.48, "HSE06": -0.5}, {"member": "cell 6, site 135, O 91 (GaZn3)", "r²SCAN": -0.45, "HSE06": -0.47}, {"member": "cell 6, site 87, O 125 (GaZn2)", "LAK": -0.32, "HSE06": -0.3}, {"member": "cell 6, site 89, O 92 (Ga2Zn)", "r²SCAN": -0.43, "LAK": -0.44, "HSE06": -0.45}, {"member": "cell 7, site 116, O 76 (GaZn2)", "r²SCAN": -0.05, "LAK": -0.04, "HSE06": -0.04}, {"member": "cell 7, site 150, O 147 (GaZn2)", "r²SCAN": -0.69, "LAK": -0.72, "HSE06": -0.73}, {"member": "cell 7, site 82, O 131 (Ga2Zn)", "r²SCAN": -0.03, "LAK": -0.04, "HSE06": -0.04}, {"member": "cell 7, site 87, O 100 (Ga3)", "r²SCAN": 0.46, "LAK": 0.48}, {"member": "cell 8, site 138, O 157 (GaZn3)", "r²SCAN": 0.08, "LAK": 0.08, "HSE06": 0.09}, {"member": "cell 8, site 152, O 103 (Ga2Zn2)", "r²SCAN": 0.26}, {"note": "Its form leaves a lasting rearrangement of the film.", "r²SCAN": -0.21, "LAK": -0.2}, {"r²SCAN": 0.02, "LAK": -0.02, "HSE06": -0.01}]}, {"quantity": "the O 1s shift of the most changed O within 4 Å at charge +2, with the hole, in eV", "methods_and_checks": ["Plane-wave PAW DFT in VASP 6.6.1, with the potentials In_d, Ga_d_GW, Zn, O and H, at 450 eV, in a periodic amorphous cell of about 72 metal atoms, made self-consistent at the one k-point (¼, ¼, ¼). Each run begins with a rough one in PBEsol, which in a charged cell gives a BRMIX warning, as it starts from neutral atoms. Every run is a single point at a structure that r²SCAN relaxed in our DFT code, in a cell that a learned potential had quenched. A defect's structure is a minimum from a search about one site. It needn't be the lowest there, nor its charge the stable one. The cell has one defect for about 100 O, and a uniform background cancels any charge. Its O are matched to the perfect film's by the least movement, which also names any vacant site, and a distance from the defect is from the nearest of that site and its H. r²SCAN and LAK are meta-GGAs, and HSE06 is a screened hybrid. A shift is a core electron's binding energy, as XPS sees it, less its element's mean in the perfect cell. An initial-state shift has no hole, and is that of the depth of r²SCAN's 1s level, for the metals too. A shift with the hole comes from the cost in total energy of taking an electron from one atom's O 1s, In 3d, Ga 2p or Zn 2p shell and out of the cell, while the valence electrons relax, without spin, and the atoms and the other core electrons are held. That cost less the 1s level's depth is set against its mean over eight O, or two atoms of that metal, drawn at random from the perfect cell, and the difference is added to the initial-state shift. A defect's cell is aligned with the perfect one on the levels of the half of the atoms that lie furthest from the defect. The atoms described are any hydroxyl's O, the nearest metal to any H on metal and, where electrons are trapped, the nearby metal or pair of metals whose spheres gain most s electrons in r²SCAN. Beside an H, those must also match the metals that hold the electrons in our DFT code. If that leaves no O or no metal, the most changed one is added, which is that within 4 Å whose 1s level the defect moves most, up or down. In, Ga and Zn count as bonded to O within 2.65, 2.35 and 2.5 Å, and to H within 2.45, 2.2 and 2.25, and H to O within 1.3. An initial-state shift can have the wrong sign beside a defect: in our first 450 or so defects, r²SCAN's hole added 0.4 to 1.0 eV at a hydroxyl, and took 0.3 to 1.0 eV from a metal with trapped electrons, 0.2 ± 0.1 from a hydride's metal and 0.1 ± 0.2 from an O beside a vacancy. Beside a charged defect that was alone, with no free carriers, the shifts would be roughly 0.2 eV higher for each positive charge and lower for each negative one, which can be 100% of them, and that isn't added. The few drawn atoms leave the zero of the shifts with a hole unsure by about 0.04 eV, or 8% of a shift of 0.5 eV. In five defects' cells, a cutoff of 600 eV or four k-points moved r²SCAN's shifts by at most 0.01 eV, or 2% of their mean size. Between gases, such shifts were within about 5% of those of PySCF with all electrons, though each metal had only two or three gases. No larger cell was tried, and no second code has repeated a film. Against hydroxyls' measured O 1s shifts in eight crystalline hydroxides and oxyhydroxides, r²SCAN's were 14% (0.16 eV) off on average, mostly too small, which passes our bar of 25%. LAK's and HSE06's were 12% off. In amorphous InGaZnO₄, ZnGa₂O₄ and ZnAl₂O₄, seven separations of O 1s from a metal's line, less the same in that metal's own oxide, were 92% (0.23 eV) off in r²SCAN, which misses that bar, though the sources themselves scatter by 0.1 to 0.3 eV. The shifts of metal–metal bonds in GaSe and InSe had the right sign and were 33% too small, but are too few for a test. No shift at a vacancy or a hydride was checked."], "members": [{"note": "Its form leaves a lasting rearrangement of the film.", "r²SCAN": 0.71, "LAK": 0.74, "HSE06": 0.77}, {"member": "cell 1, site 118, O 114 (Ga2Zn)", "r²SCAN": 0.68, "LAK": 0.71, "HSE06": 0.74}, {"r²SCAN": 1.1, "LAK": 1.1}, {"member": "cell 1, site 151, O 107 (Ga3)", "note": "Its form leaves a lasting rearrangement of the film.", "r²SCAN": 0.98, "LAK": 1.02, "HSE06": 1.06}, {"member": "cell 2, site 102, O 130 (Ga3Zn)", "note": "Its form leaves a lasting rearrangement of the film.", "r²SCAN": 0.7, "LAK": 0.71, "HSE06": 0.74}, {"member": "cell 2, site 155, O 114 (Ga2Zn2)", "r²SCAN": 1.34, "LAK": 1.36, "HSE06": 1.43}, {"member": "cell 2, site 98, O 85 (GaZn2)", "note": "Its form leaves a lasting rearrangement of the film.", "r²SCAN": -1.02, "LAK": -1.04, "HSE06": -1.06}, {"r²SCAN": 0.31, "LAK": 0.33, "HSE06": 0.34}, {"member": "cell 3, site 78, O 93 (Ga2Zn)", "r²SCAN": 0.22}, {"member": "cell 3, site 80, O 102 (GaZn2)", "r²SCAN": 0.9, "LAK": 0.9, "HSE06": 0.95}, {"member": "cell 3, site 89, O 153 (Zn4)", "r²SCAN": 0.1, "LAK": 0.08, "HSE06": 0.09}, {"member": "cell 4, site 106, O 97 (Ga3Zn)", "note": "Its form leaves a lasting rearrangement of the film. Its form lies over another that a wider search found at its site.", "r²SCAN": 1.24, "LAK": 1.26, "HSE06": 1.31}, {"member": "cell 4, site 106, from a later search, O 93 (Ga2Zn2)", "note": "Its form leaves a lasting rearrangement of the film.", "r²SCAN": -0.02, "LAK": 0.0, "HSE06": 0.0}, {"member": "cell 4, site 148, O 88 (Ga2Zn)", "note": "Its form leaves a lasting rearrangement of the film.", "HSE06": 0.53}, {"member": "cell 4, site 72, O 92 (Ga2Zn)", "note": "Its form leaves a lasting rearrangement of the film.", "r²SCAN": 0.26, "LAK": 0.3, "HSE06": 0.27}, {"note": "Its form leaves a lasting rearrangement of the film.", "r²SCAN": 0.15, "LAK": 0.15, "HSE06": 0.17}, {"member": "cell 5, site 101, O 93 (GaZn3)", "note": "Its form leaves a lasting rearrangement of the film.", "r²SCAN": 0.47, "LAK": 0.46, "HSE06": 0.5}, {"member": "cell 5, site 148, O 139 (Ga3Zn)", "note": "Its form leaves a lasting rearrangement of the film.", "r²SCAN": 0.98, "LAK": 0.99, "HSE06": 1.04}, {"member": "cell 5, site 79, O 83 (GaZn2)", "note": "Its form leaves a lasting rearrangement of the film. Its form lies over another that a wider search found at its site.", "r²SCAN": -0.33, "LAK": -0.34}, {"member": "cell 5, site 79, from a later search, O 76 (GaZn2)", "note": "Its form leaves a lasting rearrangement of the film.", "r²SCAN": -0.01, "LAK": -0.03, "HSE06": -0.03}, {"member": "cell 5, site 85, O 143 (Ga3)", "note": "Its form leaves a lasting rearrangement of the film.", "LAK": 0.41, "HSE06": 0.4}, {"member": "cell 6, site 107, O 138 (Ga3Zn)", "note": "Its form lies over another that a wider search found at its site.", "r²SCAN": 1.0, "LAK": 1.0, "HSE06": 1.06}, {"member": "cell 6, site 135, O 116 (Ga2Zn)", "r²SCAN": 0.75, "LAK": 0.77, "HSE06": 0.83}, {"member": "cell 6, site 87, O 86 (Zn4)", "r²SCAN": -0.18, "LAK": -0.21, "HSE06": -0.21}, {"member": "cell 6, site 89, O 147 (Ga2Zn)", "note": "Its form leaves a lasting rearrangement of the film. Its form lies over another that a wider search found at its site.", "r²SCAN": -0.42, "LAK": -0.42, "HSE06": -0.43}, {"member": "cell 6, site 89, from a later search, O 129 (Ga3Zn)", "r²SCAN": 1.06, "LAK": 1.08, "HSE06": 1.12}, {"member": "cell 7, site 116, O 97 (Ga3)", "r²SCAN": 0.86, "LAK": 0.91, "HSE06": 0.94}, {"member": "cell 7, site 150, O 147 (GaZn3)", "r²SCAN": 0.64, "LAK": 0.61, "HSE06": 0.67}, {"member": "cell 7, site 82, O 150 (Ga2Zn)", "note": "Its form lies over another that a wider search found at its site.", "r²SCAN": 0.55, "LAK": 0.59, "HSE06": 0.6}, {"member": "cell 7, site 87, O 139 (GaZn2)", "note": "Its form leaves a lasting rearrangement of the film. Its form lies over another that a wider search found at its site.", "HSE06": -0.3}, {"member": "cell 7, site 87, from a later search, O 104 (Ga3)", "note": "Its form leaves a lasting rearrangement of the film. Its form lies over another that a wider search found at its site.", "r²SCAN": 1.24, "LAK": 1.27, "HSE06": 1.32}, {"member": "cell 8, site 138, O 120 (GaZn2)", "r²SCAN": -0.15, "LAK": -0.13, "HSE06": -0.15}, {"member": "cell 8, site 152, O 143 (GaZn2)", "r²SCAN": -0.27, "LAK": -0.26, "HSE06": -0.3}, {"note": "Its form leaves a lasting rearrangement of the film."}, {"note": "Its form leaves a lasting rearrangement of the film. Its form lies over another that a wider search found at its site."}]}, {"quantity": "the Zn 2p shift of the most changed metal within 4 Å at charge +2, with the hole, in eV", "methods_and_checks": ["Plane-wave PAW DFT in VASP 6.6.1, with the potentials In_d, Ga_d_GW, Zn, O and H, at 450 eV, in a periodic amorphous cell of about 72 metal atoms, made self-consistent at the one k-point (¼, ¼, ¼). Each run begins with a rough one in PBEsol, which in a charged cell gives a BRMIX warning, as it starts from neutral atoms. Every run is a single point at a structure that r²SCAN relaxed in our DFT code, in a cell that a learned potential had quenched. A defect's structure is a minimum from a search about one site. It needn't be the lowest there, nor its charge the stable one. The cell has one defect for about 100 O, and a uniform background cancels any charge. Its O are matched to the perfect film's by the least movement, which also names any vacant site, and a distance from the defect is from the nearest of that site and its H. r²SCAN and LAK are meta-GGAs, and HSE06 is a screened hybrid. A shift is a core electron's binding energy, as XPS sees it, less its element's mean in the perfect cell. An initial-state shift has no hole, and is that of the depth of r²SCAN's 1s level, for the metals too. A shift with the hole comes from the cost in total energy of taking an electron from one atom's O 1s, In 3d, Ga 2p or Zn 2p shell and out of the cell, while the valence electrons relax, without spin, and the atoms and the other core electrons are held. That cost less the 1s level's depth is set against its mean over eight O, or two atoms of that metal, drawn at random from the perfect cell, and the difference is added to the initial-state shift. A defect's cell is aligned with the perfect one on the levels of the half of the atoms that lie furthest from the defect. The atoms described are any hydroxyl's O, the nearest metal to any H on metal and, where electrons are trapped, the nearby metal or pair of metals whose spheres gain most s electrons in r²SCAN. Beside an H, those must also match the metals that hold the electrons in our DFT code. If that leaves no O or no metal, the most changed one is added, which is that within 4 Å whose 1s level the defect moves most, up or down. In, Ga and Zn count as bonded to O within 2.65, 2.35 and 2.5 Å, and to H within 2.45, 2.2 and 2.25, and H to O within 1.3. An initial-state shift can have the wrong sign beside a defect: in our first 450 or so defects, r²SCAN's hole added 0.4 to 1.0 eV at a hydroxyl, and took 0.3 to 1.0 eV from a metal with trapped electrons, 0.2 ± 0.1 from a hydride's metal and 0.1 ± 0.2 from an O beside a vacancy. Beside a charged defect that was alone, with no free carriers, the shifts would be roughly 0.2 eV higher for each positive charge and lower for each negative one, which can be 100% of them, and that isn't added. The few drawn atoms leave the zero of the shifts with a hole unsure by about 0.04 eV, or 8% of a shift of 0.5 eV. In five defects' cells, a cutoff of 600 eV or four k-points moved r²SCAN's shifts by at most 0.01 eV, or 2% of their mean size. Between gases, such shifts were within about 5% of those of PySCF with all electrons, though each metal had only two or three gases. No larger cell was tried, and no second code has repeated a film. Against hydroxyls' measured O 1s shifts in eight crystalline hydroxides and oxyhydroxides, r²SCAN's were 14% (0.16 eV) off on average, mostly too small, which passes our bar of 25%. LAK's and HSE06's were 12% off. In amorphous InGaZnO₄, ZnGa₂O₄ and ZnAl₂O₄, seven separations of O 1s from a metal's line, less the same in that metal's own oxide, were 92% (0.23 eV) off in r²SCAN, which misses that bar, though the sources themselves scatter by 0.1 to 0.3 eV. The shifts of metal–metal bonds in GaSe and InSe had the right sign and were 33% too small, but are too few for a test. No shift at a vacancy or a hydride was checked."], "members": [{"note": "Its form leaves a lasting rearrangement of the film.", "r²SCAN": 0.83, "LAK": 0.82, "HSE06": 0.89}, {"member": "cell 1, site 118, Zn 49 (4 O)", "r²SCAN": 0.21, "LAK": 0.21, "HSE06": 0.21}, {"member": "cell 1, site 138, Zn 63 (3 O)", "r²SCAN": 1.19, "LAK": 1.19, "HSE06": 1.28}, {"member": "cell 1, site 151, Zn 56 (3 O)", "note": "Its form leaves a lasting rearrangement of the film.", "r²SCAN": 0.42, "LAK": 0.39, "HSE06": 0.46}, {"member": "cell 2, site 102, Zn 36 (4 O)", "note": "Its form leaves a lasting rearrangement of the film.", "r²SCAN": 0.08, "LAK": 0.07, "HSE06": 0.11}, {"member": "cell 2, site 155, Zn 68 (4 O)", "r²SCAN": 0.04, "LAK": -0.01, "HSE06": 0.09}, {"member": "cell 4, site 106, Zn 50 (4 O)", "note": "Its form leaves a lasting rearrangement of the film. Its form lies over another that a wider search found at its site.", "r²SCAN": 0.65, "LAK": 0.66, "HSE06": 0.68}, {"member": "cell 4, site 106, from a later search, Zn 58 (4 O)", "note": "Its form leaves a lasting rearrangement of the film."}, {"member": "cell 4, site 148, Zn 56 (4 O)", "note": "Its form leaves a lasting rearrangement of the film.", "r²SCAN": 0.83, "LAK": 0.83, "HSE06": 0.87}, {"member": "cell 4, site 82, Zn 43 (4 O)", "note": "Its form leaves a lasting rearrangement of the film.", "r²SCAN": 0.56, "LAK": 0.56, "HSE06": 0.56}, {"member": "cell 5, site 101, Zn 71 (4 O)", "note": "Its form leaves a lasting rearrangement of the film.", "r²SCAN": 0.15, "LAK": 0.14, "HSE06": 0.14}, {"member": "cell 5, site 79, Zn 57 (4 O)", "note": "Its form leaves a lasting rearrangement of the film. Its form lies over another that a wider search found at its site.", "r²SCAN": -0.59, "LAK": -0.64, "HSE06": -0.62}, {"member": "cell 5, site 79, from a later search, Zn 61 (4 O)", "note": "Its form leaves a lasting rearrangement of the film.", "r²SCAN": 0.31, "LAK": 0.3, "HSE06": 0.3}, {"member": "cell 5, site 85, Zn 58 (4 O)", "note": "Its form leaves a lasting rearrangement of the film.", "r²SCAN": 0.71, "LAK": 0.75, "HSE06": 0.73}, {"member": "cell 6, site 107, Zn 53 (3 O)", "note": "Its form lies over another that a wider search found at its site.", "r²SCAN": 0.99, "LAK": 0.99, "HSE06": 1.01}, {"member": "cell 6, site 135, Zn 46 (3 O)", "r²SCAN": 1.33, "LAK": 1.31, "HSE06": 1.42}, {"member": "cell 6, site 87, Zn 51 (4 O)", "r²SCAN": 0.72, "LAK": 0.76, "HSE06": 0.73}, {"member": "cell 6, site 89, Zn 45 (3 O)", "note": "Its form leaves a lasting rearrangement of the film. Its form lies over another that a wider search found at its site.", "r²SCAN": 0.93, "LAK": 0.9, "HSE06": 0.96}, {"member": "cell 6, site 89, from a later search, Zn 67 (4 O)", "r²SCAN": 0.96, "LAK": 0.99, "HSE06": 0.99}, {"member": "cell 7, site 116, Zn 60 (4 O)", "r²SCAN": 0.72, "LAK": 0.73, "HSE06": 0.76}, {"member": "cell 7, site 150, Zn 55 (4 O)", "r²SCAN": 0.65, "LAK": 0.66, "HSE06": 0.68}, {"member": "cell 7, site 82, Zn 71 (4 O)", "note": "Its form lies over another that a wider search found at its site.", "r²SCAN": 0.8, "LAK": 0.83, "HSE06": 0.83}, {"member": "cell 7, site 87, Zn 44 (4 O)", "note": "Its form leaves a lasting rearrangement of the film. Its form lies over another that a wider search found at its site.", "r²SCAN": 0.42, "LAK": 0.4, "HSE06": 0.44}, {"member": "cell 8, site 138, Zn 54 (3 O)", "HSE06": 0.41}, {"member": "cell 8, site 152, Zn 64 (4 O)", "r²SCAN": -0.01, "LAK": -0.02, "HSE06": 0.0}, {"note": "Its form leaves a lasting rearrangement of the film."}, {"member": "cell 8, site 98, Zn 70 (4 O)", "note": "Its form leaves a lasting rearrangement of the film. Its form lies over another that a wider search found at its site.", "r²SCAN": -0.03, "LAK": -0.01, "HSE06": -0.02}]}, {"quantity": "the Zn 2p shift of a metal with a share of the trapped electrons at charge 0, with the hole, in eV", "methods_and_checks": ["Plane-wave PAW DFT in VASP 6.6.1, with the potentials In_d, Ga_d_GW, Zn, O and H, at 450 eV, in a periodic amorphous cell of about 72 metal atoms, made self-consistent at the one k-point (¼, ¼, ¼). Each run begins with a rough one in PBEsol, which in a charged cell gives a BRMIX warning, as it starts from neutral atoms. Every run is a single point at a structure that r²SCAN relaxed in our DFT code, in a cell that a learned potential had quenched. A defect's structure is a minimum from a search about one site. It needn't be the lowest there, nor its charge the stable one. The cell has one defect for about 100 O, and a uniform background cancels any charge. Its O are matched to the perfect film's by the least movement, which also names any vacant site, and a distance from the defect is from the nearest of that site and its H. r²SCAN and LAK are meta-GGAs, and HSE06 is a screened hybrid. A shift is a core electron's binding energy, as XPS sees it, less its element's mean in the perfect cell. An initial-state shift has no hole, and is that of the depth of r²SCAN's 1s level, for the metals too. A shift with the hole comes from the cost in total energy of taking an electron from one atom's O 1s, In 3d, Ga 2p or Zn 2p shell and out of the cell, while the valence electrons relax, without spin, and the atoms and the other core electrons are held. That cost less the 1s level's depth is set against its mean over eight O, or two atoms of that metal, drawn at random from the perfect cell, and the difference is added to the initial-state shift. A defect's cell is aligned with the perfect one on the levels of the half of the atoms that lie furthest from the defect. The atoms described are any hydroxyl's O, the nearest metal to any H on metal and, where electrons are trapped, the nearby metal or pair of metals whose spheres gain most s electrons in r²SCAN. Beside an H, those must also match the metals that hold the electrons in our DFT code. If that leaves no O or no metal, the most changed one is added, which is that within 4 Å whose 1s level the defect moves most, up or down. In, Ga and Zn count as bonded to O within 2.65, 2.35 and 2.5 Å, and to H within 2.45, 2.2 and 2.25, and H to O within 1.3. An initial-state shift can have the wrong sign beside a defect: in our first 450 or so defects, r²SCAN's hole added 0.4 to 1.0 eV at a hydroxyl, and took 0.3 to 1.0 eV from a metal with trapped electrons, 0.2 ± 0.1 from a hydride's metal and 0.1 ± 0.2 from an O beside a vacancy. Beside a charged defect that was alone, with no free carriers, the shifts would be roughly 0.2 eV higher for each positive charge and lower for each negative one, which can be 100% of them, and that isn't added. The few drawn atoms leave the zero of the shifts with a hole unsure by about 0.04 eV, or 8% of a shift of 0.5 eV. In five defects' cells, a cutoff of 600 eV or four k-points moved r²SCAN's shifts by at most 0.01 eV, or 2% of their mean size. Between gases, such shifts were within about 5% of those of PySCF with all electrons, though each metal had only two or three gases. No larger cell was tried, and no second code has repeated a film. Against hydroxyls' measured O 1s shifts in eight crystalline hydroxides and oxyhydroxides, r²SCAN's were 14% (0.16 eV) off on average, mostly too small, which passes our bar of 25%. LAK's and HSE06's were 12% off. In amorphous InGaZnO₄, ZnGa₂O₄ and ZnAl₂O₄, seven separations of O 1s from a metal's line, less the same in that metal's own oxide, were 92% (0.23 eV) off in r²SCAN, which misses that bar, though the sources themselves scatter by 0.1 to 0.3 eV. The shifts of metal–metal bonds in GaSe and InSe had the right sign and were 33% too small, but are too few for a test. No shift at a vacancy or a hydride was checked."], "members": [{"LAK": 0.3, "HSE06": 0.26}, {"member": "cell 1, site 118, Zn 49 (3 O)", "r²SCAN": -0.01, "LAK": -0.02, "HSE06": -0.06}, {"member": "cell 1, site 138, Zn 63 (3 O)", "r²SCAN": 0.4, "LAK": 0.4}, {"r²SCAN": 0.0, "LAK": -0.05, "HSE06": -0.03}, {"member": "cell 2, site 155, Zn 70 (3 O)", "r²SCAN": -0.22, "LAK": -0.27, "HSE06": -0.26}, {"r²SCAN": 0.09, "LAK": 0.05, "HSE06": 0.03}, {"r²SCAN": 0.54, "LAK": 0.55}, {"member": "cell 4, site 106, Zn 36 (3 O)", "r²SCAN": 0.31, "LAK": 0.27}, {"member": "cell 4, site 82, Zn 43 (3 O)", "r²SCAN": -0.22, "LAK": -0.27, "HSE06": -0.33}, {"member": "cell 5, site 101, Zn 70 (2 O)", "note": "Its form leaves a lasting rearrangement of the film.", "r²SCAN": 0.78, "LAK": 0.75, "HSE06": 0.73}, {"member": "cell 6, site 107, Zn 53 (3 O)", "r²SCAN": -0.37, "LAK": -0.42, "HSE06": -0.5}, {"member": "cell 6, site 135, Zn 46 (3 O)", "r²SCAN": 0.48, "LAK": 0.46, "HSE06": 0.43}, {"member": "cell 6, site 89, Zn 45 (3 O)", "r²SCAN": 0.05, "LAK": 0.02, "HSE06": -0.01}, {"member": "cell 7, site 150, Zn 55 (2 O)", "r²SCAN": 0.31}, {"member": "cell 7, site 150, Zn 68 (2 O)", "r²SCAN": 0.16, "LAK": 0.1, "HSE06": 0.13}, {"member": "cell 7, site 82, Zn 47 (3 O)", "r²SCAN": -0.1, "LAK": -0.15, "HSE06": -0.17}, {"member": "cell 7, site 87, Zn 44 (3 O)", "r²SCAN": 0.48, "LAK": 0.44, "HSE06": 0.44}, {"member": "cell 8, site 138, Zn 71 (3 O)", "r²SCAN": 0.27, "LAK": 0.26}, {"member": "cell 8, site 152, Zn 66 (3 O)", "r²SCAN": 0.06, "LAK": 0.05, "HSE06": 0.0}, {"member": "cell 8, site 98, Zn 40 (3 O)", "r²SCAN": -0.06, "LAK": -0.1}, {"member": "cell 8, site 98, Zn 41 (2 O)", "r²SCAN": 0.1, "LAK": 0.1, "HSE06": -0.01}]}, {"quantity": "the Ga 2p shift of the most changed metal within 4 Å at charge +2, with the hole, in eV", "methods_and_checks": ["Plane-wave PAW DFT in VASP 6.6.1, with the potentials In_d, Ga_d_GW, Zn, O and H, at 450 eV, in a periodic amorphous cell of about 72 metal atoms, made self-consistent at the one k-point (¼, ¼, ¼). Each run begins with a rough one in PBEsol, which in a charged cell gives a BRMIX warning, as it starts from neutral atoms. Every run is a single point at a structure that r²SCAN relaxed in our DFT code, in a cell that a learned potential had quenched. A defect's structure is a minimum from a search about one site. It needn't be the lowest there, nor its charge the stable one. The cell has one defect for about 100 O, and a uniform background cancels any charge. Its O are matched to the perfect film's by the least movement, which also names any vacant site, and a distance from the defect is from the nearest of that site and its H. r²SCAN and LAK are meta-GGAs, and HSE06 is a screened hybrid. A shift is a core electron's binding energy, as XPS sees it, less its element's mean in the perfect cell. An initial-state shift has no hole, and is that of the depth of r²SCAN's 1s level, for the metals too. A shift with the hole comes from the cost in total energy of taking an electron from one atom's O 1s, In 3d, Ga 2p or Zn 2p shell and out of the cell, while the valence electrons relax, without spin, and the atoms and the other core electrons are held. That cost less the 1s level's depth is set against its mean over eight O, or two atoms of that metal, drawn at random from the perfect cell, and the difference is added to the initial-state shift. A defect's cell is aligned with the perfect one on the levels of the half of the atoms that lie furthest from the defect. The atoms described are any hydroxyl's O, the nearest metal to any H on metal and, where electrons are trapped, the nearby metal or pair of metals whose spheres gain most s electrons in r²SCAN. Beside an H, those must also match the metals that hold the electrons in our DFT code. If that leaves no O or no metal, the most changed one is added, which is that within 4 Å whose 1s level the defect moves most, up or down. In, Ga and Zn count as bonded to O within 2.65, 2.35 and 2.5 Å, and to H within 2.45, 2.2 and 2.25, and H to O within 1.3. An initial-state shift can have the wrong sign beside a defect: in our first 450 or so defects, r²SCAN's hole added 0.4 to 1.0 eV at a hydroxyl, and took 0.3 to 1.0 eV from a metal with trapped electrons, 0.2 ± 0.1 from a hydride's metal and 0.1 ± 0.2 from an O beside a vacancy. Beside a charged defect that was alone, with no free carriers, the shifts would be roughly 0.2 eV higher for each positive charge and lower for each negative one, which can be 100% of them, and that isn't added. The few drawn atoms leave the zero of the shifts with a hole unsure by about 0.04 eV, or 8% of a shift of 0.5 eV. In five defects' cells, a cutoff of 600 eV or four k-points moved r²SCAN's shifts by at most 0.01 eV, or 2% of their mean size. Between gases, such shifts were within about 5% of those of PySCF with all electrons, though each metal had only two or three gases. No larger cell was tried, and no second code has repeated a film. Against hydroxyls' measured O 1s shifts in eight crystalline hydroxides and oxyhydroxides, r²SCAN's were 14% (0.16 eV) off on average, mostly too small, which passes our bar of 25%. LAK's and HSE06's were 12% off. In amorphous InGaZnO₄, ZnGa₂O₄ and ZnAl₂O₄, seven separations of O 1s from a metal's line, less the same in that metal's own oxide, were 92% (0.23 eV) off in r²SCAN, which misses that bar, though the sources themselves scatter by 0.1 to 0.3 eV. The shifts of metal–metal bonds in GaSe and InSe had the right sign and were 33% too small, but are too few for a test. No shift at a vacancy or a hydride was checked."], "members": [{"r²SCAN": 0.8}, {"member": "cell 2, site 98, Ga 6 (3 O)", "note": "Its form leaves a lasting rearrangement of the film.", "r²SCAN": 0.99, "LAK": 0.95}, {"r²SCAN": 0.43, "LAK": 0.43, "HSE06": 0.47}, {"member": "cell 3, site 78, Ga 31 (4 O)", "r²SCAN": 0.73, "LAK": 0.71}, {"member": "cell 3, site 80, Ga 24 (3 O)", "r²SCAN": 1.14, "LAK": 1.06, "HSE06": 1.28}, {"member": "cell 3, site 89, Ga 1 (4 O)", "r²SCAN": 1.14, "LAK": 1.14, "HSE06": 1.27}, {"member": "cell 4, site 72, Ga 25 (4 O)", "note": "Its form leaves a lasting rearrangement of the film.", "r²SCAN": 0.69, "LAK": 0.7, "HSE06": 0.72}, {"member": "cell 5, site 148, Ga 31 (4 O)", "note": "Its form leaves a lasting rearrangement of the film.", "r²SCAN": 0.56, "LAK": 0.58, "HSE06": 0.61}, {"member": "cell 7, site 87, from a later search, Ga 4 (4 O)", "note": "Its form leaves a lasting rearrangement of the film. Its form lies over another that a wider search found at its site.", "r²SCAN": 0.97, "LAK": 0.99, "HSE06": 1.04}]}]}